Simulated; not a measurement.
{"formula": "Sr2RhO5", "space_group": "Pnma", "property": "relaxed structure and formation energy", "method": {"name": "r²SCAN", "program": "dft", "known_error": "On oxides and halides in our tests, it missed measured formation enthalpies by 0.07 eV per atom and volumes by 1% on average. Its competing phases and elements may have used any of our builds. Put on one zero, their energies agreed within 0.13 meV per atom in nine of ten, but about one magnetic run in fifty ended in another state."}, "notes": ["A learned potential took the relaxation's first steps, and DFT finished it. No distortion of lower symmetry was looked for, except any that an order of spins or orbitals brings, so the crystal may be unstable against one.", "The hull is built from a list of measured and predicted phases of these elements, in the same method. Most of those were relaxed by a learned potential and then loosely by DFT, which in a few left the potential's cell as it was.", "In our tests the cohesive energies of 22 transition metals missed by 0.4 eV per atom on average, and a compound carries its elements' errors in proportion.", "A label such as Sr1 counts that element's sites, in the structure's order.", "The formation energy is relative to fcc Sr (ferromagnetic in r²SCAN, unlike the real metal; the moments lower that metal by about 8 meV per Sr atom), fcc Rh and O₂ molecules.", "Our list of phases has no other structure of this formula, so none was compared.", "Its gap is called direct or indirect in the zone of the magnetic cell, which is twice as large as the crystal's primitive cell and folds its bands.", "The calculation leaves out spin–orbit coupling, which is strong on Rh, and can change or remove the moments, and with them the order and any gap.", "r²SCAN can choose the wrong magnetic order, or give one to a crystal that really has none."], "caution": "Some of these results are doubtful; see the notes after them.", "values": {"formation_energy_eV_per_atom": -1.937, "energy_above_hull_meV_per_atom": 8, "cohesive_energy_eV_per_atom": 4.84, "band_gap_eV": 0.74, "gap_is_direct": false, "least_direct_gap_eV": 0.77, "density_g_per_cm3": 5.58, "volume_Å3_per_atom": 13.32, "magnetic_order": "antiferromagnetic", "kind_of_order_is_decided_in_this_method": true, "net_moment_μB_per_formula_unit": 0.0, "dimensions_of_bonding": 3, "is_polar": false, "nearest_neighbours_Å": {"Rh–O": 1.85, "Sr–O": 2.47}, "neighbours": {"Sr1": "10 O at 2.47 to 2.81 Å", "Sr2": "10 O at 2.52 to 2.91 Å [1 more O at 3.43 Å]", "Rh": "6 O at 1.85 to 2.02 Å [RhO₆ octahedron, angles 86 to 96°]", "O1": "2 Rh at 2.02 Å (180° apart) and 4 Sr (2 at 2.66 and 2 at 2.81 Å)", "O2, O3 and O4": "1 Rh at 1.85 to 1.95 Å and 4 Sr at 2.47 to 2.91 Å"}, "shortest_distances_of_other_pairs_Å": {"Sr–Rh": 3.31, "Sr–Sr": 3.67}, "lowest_mixture_of_other_formulas": [{"formula": "SrRhO3", "space_group": "Cmcm", "share_of_atoms": 0.625, "formation_energy_eV_per_atom": -1.853, "structure_is_by_analogy": true}, {"formula": "SrO2", "space_group": "C2/c", "share_of_atoms": 0.375, "formation_energy_eV_per_atom": -2.097, "structure_is_from": "OQMD"}], "energy_above_that_mixture_meV_per_atom": 8}, "structure": {"cell": {"a": 7.105, "b": 5.478, "c": 10.947}, "sites": [["Sr", "4c", 0.0249, 0.25, 0.208], ["Sr", "4c", 0.3215, 0.25, 0.9181], ["Rh", "4c", 0.316, 0.25, 0.5635], ["O", "4a", 0, 0, 0], ["O", "4c", 0.2127, 0.25, 0.3982], ["O", "4c", 0.4599, 0.25, 0.7065], ["O", "8d", 0.1606, 0.5002, 0.6151]], "relaxed_in": "r²SCAN", "before_relaxation": {"source": "a calculated one from the Alexandria database", "space_group": "Pnma", "cell": {"a": 7.251, "b": 5.537, "c": 11.103}, "sites": [["Sr", "4c", 0.024, 0.25, 0.2085], ["Sr", "4c", 0.3252, 0.25, 0.9186], ["Rh", "4c", 0.3163, 0.25, 0.5621], ["O", "4a", 0, 0, 0], ["O", "4c", 0.2151, 0.25, 0.3945], ["O", "4c", 0.455, 0.25, 0.7084], ["O", "8d", 0.1582, 0.5013, 0.6129]]}}, "notes_on_the_results": {"notes": ["Through its 10 O, Sr1 shares faces with 7 Sr and 3 Rh, an edge with 1 Sr, and corners with 6 Sr and 3 Rh. Through its 10 O, Sr2 shares faces with 5 Sr and 3 Rh, edges with 3 Sr and 1 Rh, and corners with 8 Sr and 1 Rh. Through its 6 O, Rh shares faces with 6 Sr, an edge with 1 Sr, and corners with 4 Sr and 2 Rh (Rh–O–Rh 180°).", "The SrO₂ in the mixture lies 9 meV per atom below a measured form, which is in space group I4/mmm (COD 1010114).", "Without a U, the gap in r²SCAN of a compound with moments on an open d shell can be several times too narrow."]}, "run_times": {"relaxation_and_ground_state": ["The learned potential PET-MAD, first guess at the structure, which DFT may not use (32 atoms): 15 s on 4 vCPUs (Intel Xeon).", "r²SCAN single point, 16 runs (spin-polarised): from 8 s (32 atoms, 72 k-points, light settings) to 70 s (64 atoms, 54 k-points) on 16 vCPUs, summing to 7.0 min.", "r²SCAN single point (32 atoms, 48 k-points, light settings): 29 s on 4 vCPUs (Intel Xeon).", "r²SCAN relaxation, 2 runs (spin-polarised): 59 s (32 atoms, 48 k-points, 7 steps) and 69 s (64 atoms, 24 k-points, 5 steps) on 16 vCPUs (Intel Xeon).", "r²SCAN single point with band energies, 3 runs (64 atoms, 54 k-points, spin-polarised): from 88 s (bands at 17 k-points) to 2.6 min (bands at 56 k-points) on 16 vCPUs (Intel Xeon), summing to 6.3 min.", "Together these used 4.2 vCPU-hours."]}}